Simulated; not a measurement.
{"formula": "Tl5Nb2S4Br9", "space_group": "Immm", "property": "large polarons", "method": {"name": "r²SCAN+rVV10, by Fröhlich's model and Feynman's solution of it, from the band masses, the Born charges and the vibrations at Γ, with the response to a field in r²SCAN", "program": "dft", "known_error": "In our tests on six simple semiconductors and halides, the electrons' coupling lay within 20% of the value that follows from measurements in five (listed by Devreese, arXiv:cond-mat/0004497) and was half of it in CuCl (whose measured phonon we took from memory), and holes, edges of d or f bands and compounds of Pb, Bi or Po weren't tested."}, "notes": ["The values leave out spin–orbit coupling.", "The remaining notes are on the crystal's structure and ground state.", "The gap in r²SCAN+rVV10 is typically 20 to 30% too narrow, by our tests."], "caution": "Some of these results are doubtful; see the notes after them.", "structure": {"cell": {"a": 7.139, "b": 10.101, "c": 15.888}, "sites": [["Tl", "2a", 0, 0, 0], ["Tl", "8l", 0, 0.282, 0.3364], ["Nb", "4j", 0.5, 0, 0.4098], ["S", "8n", 0.2496, 0.4003, 0], ["Br", "2b", 0, 0.5, 0.5], ["Br", "8l", 0, 0.2342, 0.1353], ["Br", "8m", 0.2494, 0, 0.2839]], "relaxed_in": "r²SCAN+rVV10", "starting_structure": "a calculated one from the Materials Project"}, "values": {"electron_frohlich_coupling": null, "electron_polaron_binding_meV": null, "electron_polaron_mass_m_e": null, "hole_frohlich_coupling": null, "hole_polaron_binding_meV": null, "hole_polaron_mass_m_e": null, "mean_longitudinal_polar_phonon_meV": null}, "ground_state": {"method": "r²SCAN+rVV10", "program": "dft", "energy_above_hull_meV_per_atom": 4, "magnetic_order": "none"}, "notes_on_the_results": {"notes": ["A vibration at Γ is too near zero to tell whether the crystal would distort. It lies at 19i cm⁻¹, and its kinetic energy is 62% Tl and 38% Br. The model can't be solved with that vibration. ε∞, which doesn't depend on the vibrations, is 5.19."]}, "run_times": {"this_property": ["r²SCAN+rVV10 finite-difference Γ-point phonons with their ground state (20 atoms, 32 k-points): 3.1 min on 16 vCPUs (Intel Xeon).", "r²SCAN DFPT permittivity and Born charges with their ground state (20 atoms, 32 k-points, further k-points of its own for the field's response): 24 s on 16 vCPUs (AMD EPYC).", "r²SCAN+rVV10 single point with band energies, 6 runs (20 atoms, 24 k-points): from 6 s (bands at 9 k-points) to 22 s (bands at 98 k-points) on 16 vCPUs, summing to 69 s.", "r²SCAN+rVV10 single point with band energies (20 atoms, 24 k-points, bands at 5 k-points): 8 s on 4 vCPUs (AMD EPYC).", "Together these used 75 vCPU-minutes."]}}